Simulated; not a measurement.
{"material": "YAl₀.₂₅Lu₀.₇₅O₃/Sr₀.₅Pb₀.₅TiO₃ on NdScO₃(001)", "family": "junctions of perovskite oxides", "design": {"substrate": "NdScO3", "face": "001", "first": "YAl0.25Lu0.75O3", "second": "Sr0.5Pb0.5TiO3"}, "junction": "YAl₀.₂₅Lu₀.₇₅O₃/Sr₀.₅Pb₀.₅TiO₃ on NdScO₃(001)", "structure": "perovskite", "substrate": "NdScO₃", "face": "(001)", "method": {"program": "dft", "version": "0.2.0 for most permittivities and relaxations of superlattices", "settings": "PAW at 520 eV. Each layer is relaxed in r²SCAN as a strained bulk crystal. Its band edges are those of a dielectric-dependent hybrid, which is PBE0 with its share of exact exchange set once to the inverse of the layer's electronic permittivity in r²SCAN. r²SCAN adds the shifts from a finer k-mesh and from spin–orbit coupling. The potentials at the atoms of an r²SCAN superlattice line up the two layers, whose middles are held while the interfaces relax, and the barriers are the mean of its two interfaces'."}, "check_against_measurements": {"summary": "The barrier for holes was compared with five measured junctions (Schafranek et al., 2011; Treske et al., 2015; Baniecki et al., 2017; Kim et al., 2019; Hoffmann et al., 2026), which are too few for a verdict. Two of the five are photoemission values that their authors think 0.3 and 0.4 eV too small, and two more junctions were left out since laboratories disagree. Its mean error was 0.58 eV in a value, more than the measured values' mean size of 0.34 eV, and 0.43 eV in a change between two junctions, which beats predicting no change (0.73 eV) only through one of the five. Two barriers calculated as 1.1 eV were measured as 0.16 and 0.30 eV, and one calculated as −0.54 eV as 0.15 eV. HSE06, which hadn't been chosen beforehand, did better on the same five, with 0.37 eV in a value and 0.16 eV in a change. The barrier for electrons did worse than predicting no change, with a mean error of 1.2 eV on six junctions, whose values were derived from valence offsets and gaps, or from tunnelling fits that their authors call underestimates (Kim et al., 2017 and 2019; Cho et al., 2021). Alloys and the gaps are unchecked.", "properties": {"barrier for holes": {"bar": "missed, with too few cases, an error in a change of 0.43 eV, against a bar of 0.35 and 0.73 for predicting no change, and an error in a value of 0.58 eV, against a bar of 0.17", "least_change_taken_as_resolved": "0.75 eV"}}, "failed": {"barrier for electrons": "an error in a change of 0.83 eV, against a bar of 0.13 and 0.27 for predicting no change"}}, "warnings": "An alloy is one small ordered cell, the interfaces are undoped, and the atoms don't vibrate. Whether a layer could be grown, or would relax its strain, separate or take another structure, is untested. Each bulk layer keeps a centre of inversion, so a ferroelectric is calculated unpolarised. The superlattice's free planes can polarise. In five junctions with a titanate, barring their moves in the plane changed the r²SCAN line-up by up to 0.05 eV. Relaxed in the DFT code's r²SCAN, eleven alloys' lattice constants lay from 0.1% below to 0.8% above the interpolated ones, so an alloy's strains can be out by that much. Two B cations in equal amounts are in rock-salt order, whose gap may be far from a random alloy's. The layers share an AO plane at one interface and a BO₂ plane at the other, and the barriers are the mean of the two. Those planes leave no charge even where the cations' valences differ, so any electron gas is left out.", "definitions": "The barrier for electrons is the second layer's conduction edge less the first's, and that for holes is the first's valence edge less the second's. Of the four methods, the last is the result, and the only one that the check against measurements speaks of. The substrate only sets the lattice in the plane. Strain is positive under tension, against a lattice that in an alloy is interpolated linearly between calculated ones.", "barriers_from_the_first_layer_into_the_second_eV": {"r²SCAN": {"electrons": -2.909, "holes": 0.162}, "HSE06": {"electrons": -2.663, "holes": -0.427}, "dielectric-dependent hybrid": {"electrons": -2.963, "holes": -0.84}, "that hybrid with spin–orbit coupling": {"electrons": -2.98, "holes": -0.653}}, "calculated_alignment": "straddling (type I)", "layers": [{"material": "YAl₀.₂₅Lu₀.₇₅O₃", "is_an_ordered_model_of_an_alloy": true, "strains_along_the_cell_vectors_in_the_plane_percent": [1.03, 1.03], "principal_strains_in_the_plane_percent": [1.03, 1.03], "strain_along_the_growth_percent": 0.35, "mean_bonds_A": {"Al–O": 1.991, "Lu–O": 2.201}, "warning": "The spin–orbit shift of a valence edge with Lu 4f in it is r²SCAN's, and is too large. In LaLuO₃ the DFT code gives 0.21 eV in r²SCAN, and 0.04 eV in the hybrid itself.", "mean_B_O_B_angles_degrees": {"in the plane": 140.1, "across the plane": 134.3}, "electronic_permittivity_r2scan": 4.1, "share_of_exact_exchange": 0.244, "orbitals_of_the_edges_r2scan": {"valence": {"O 2p": 0.694, "Lu 5p": 0.007, "Lu 4f": 0.28, "Y 4d": 0.017}, "conduction": {"O 2s": 0.212, "O 2p": 0.05, "Al 3s": 0.041, "Lu 5s": 0.009, "Lu 6s": 0.131, "Lu 5d": 0.07, "Y 4s": 0.011, "Y 5s": 0.296, "Y 4d": 0.179}}, "gap_eV": {"r²SCAN": 4.619, "HSE06": 5.791, "dielectric-dependent hybrid": 6.462, "that hybrid with spin–orbit coupling": 6.266}, "structure_before_relaxing_A": {"symbols": ["O", "O", "O", "O", "O", "O", "O", "O", "O", "O", "O", "O", "Al", "Lu", "Lu", "Lu", "Y", "Y", "Y", "Y"], "cell": [[5.683, 0.0, 0.0], [0.0, 5.683, 0.0], [0.0, 0.0, 7.906187]], "positions": [[1.278675, 1.562825, -0.197653], [4.120175, 1.278675, 0.197653], [1.562825, 4.404325, -0.197653], [4.404325, 4.120175, 0.197653], [0.284152, 0.0, 1.976547], [2.557348, 2.8415, 1.976547], [1.278675, 1.562825, 4.150747], [4.120175, 1.278675, 3.75544], [1.562825, 4.404325, 4.150747], [4.404325, 4.120175, 3.75544], [-0.284152, 0.0, 5.929641], [3.125652, 2.8415, 5.929641], [0.0, 0.0, 0.0], [2.8415, 2.8415, 0.0], [0.0, 0.0, 3.953094], [2.8415, 2.8415, 3.953094], [2.8415, 0.0, 1.976547], [0.0, 2.8415, 1.976547], [2.8415, 0.0, 5.929641], [0.0, 2.8415, 5.929641]]}, "structure_after_relaxing_A": {"symbols": ["O", "O", "O", "O", "O", "O", "O", "O", "O", "O", "O", "O", "Al", "Lu", "Lu", "Lu", "Y", "Y", "Y", "Y"], "cell": [[5.683, 0.0, 0.0], [0.0, 5.683, 0.0], [0.026058, -0.16137, 7.982997]], "positions": [[1.040066, 1.493975, 7.521677], [4.080129, 1.032446, 0.471569], [1.628929, 4.489184, 7.511428], [4.668992, 4.027654, 0.46132], [0.735149, 0.294328, 1.849837], [2.060043, 3.189034, 1.987849], [1.069434, 1.70138, 4.632276], [3.903289, 0.973131, 3.343229], [1.805769, 4.548498, 4.639768], [4.639624, 3.82025, 3.350722], [4.973909, -0.455698, 6.13316], [3.649015, 2.332596, 5.995148], [0.0, 0.0, 0.0], [2.8415, 2.8415, 0.0], [0.013029, -0.080685, 3.991499], [2.854529, 2.760815, 3.991499], [2.939107, -0.325064, 1.892085], [-0.061258, 2.472627, 1.868571], [2.769951, 0.163694, 6.090913], [0.087316, 3.049003, 6.114426]]}}, {"material": "Sr₀.₅Pb₀.₅TiO₃", "is_an_ordered_model_of_an_alloy": true, "strains_along_the_cell_vectors_in_the_plane_percent": [2.51, 2.51], "principal_strains_in_the_plane_percent": [2.51, 2.51], "strain_along_the_growth_percent": -1.72, "mean_bonds_A": {"Ti–O": 1.986}, "mean_B_O_B_angles_degrees": {"in the plane": 173.3, "across the plane": 170.8}, "electronic_permittivity_r2scan": 6.57, "share_of_exact_exchange": 0.152, "orbitals_of_the_edges_r2scan": {"valence": {"O 2p": 0.753, "Pb 6s": 0.242}, "conduction": {"O 2p": 0.007, "Ti 3d": 0.992}}, "gap_eV": {"r²SCAN": 1.871, "HSE06": 2.701, "dielectric-dependent hybrid": 2.66, "that hybrid with spin–orbit coupling": 2.633}, "structure_before_relaxing_A": {"symbols": ["O", "O", "O", "O", "O", "O", "O", "O", "O", "O", "O", "O", "Ti", "Ti", "Ti", "Ti", "Sr", "Pb", "Sr", "Pb"], "cell": [[5.683, 0.0, 0.0], [0.0, 5.683, 0.0], [0.0, 0.0, 7.724376]], "positions": [[1.278675, 1.562825, -0.193119], [4.120175, 1.278675, 0.193119], [1.562825, 4.404325, -0.193119], [4.404325, 4.120175, 0.193119], [0.284136, 0.0, 1.931094], [2.557364, 2.8415, 1.931094], [1.278675, 1.562825, 4.055307], [4.120175, 1.278675, 3.669069], [1.562825, 4.404325, 4.055307], [4.404325, 4.120175, 3.669069], [-0.284136, 0.0, 5.793282], [3.125636, 2.8415, 5.793282], [0.0, 0.0, 0.0], [2.8415, 2.8415, 0.0], [0.0, 0.0, 3.862188], [2.8415, 2.8415, 3.862188], [2.8415, 0.0, 1.931094], [0.0, 2.8415, 1.931094], [2.8415, 0.0, 5.793282], [0.0, 2.8415, 5.793282]]}, "structure_after_relaxing_A": {"symbols": ["O", "O", "O", "O", "O", "O", "O", "O", "O", "O", "O", "O", "Ti", "Ti", "Ti", "Ti", "Sr", "Pb", "Sr", "Pb"], "cell": [[5.683, 0.0, 0.0], [0.0, 5.683, 0.0], [0.0, 0.0, 7.705127]], "positions": [[1.436158, 1.405257, 7.587771], [4.245815, 1.404155, 0.113276], [1.437185, 4.278845, 7.591851], [4.246842, 4.277743, 0.117356], [0.165984, 0.002769, 1.926282], [2.697687, 2.838636, 1.926282], [1.436158, 1.405257, 3.969919], [4.245815, 1.404155, 3.739288], [1.437185, 4.278845, 3.965839], [4.246842, 4.277743, 3.735208], [5.517016, -0.002769, 5.778845], [2.985313, 2.844364, 5.778845], [-0.0, -0.0, 0.0], [2.8415, 2.8415, 0.0], [-0.0, -0.0, 3.852563], [2.8415, 2.8415, 3.852563], [2.821055, 0.000927, 1.926282], [-0.058293, 2.842688, 1.926282], [2.861945, -0.000927, 5.778845], [0.058293, 2.840312, 5.778845]]}}], "superlattice": {"thicknesses_A": {"Sr₀.₅Pb₀.₅TiO₃": 21.2, "YAl₀.₂₅Lu₀.₇₅O₃": 25.9}, "atoms_held": [1, 3, 6, 8, 11, 14, 17, 20, 23, 26, 29, 31, 34, 36, 39, 42, 45, 48, 51, 53, 56, 59, 63, 66, 70, 73, 76, 79, 82, 85, 89, 92, 95, 98, 102, 105, 108, 111, 115, 118], "structure_before_relaxing_A": {"symbols": ["O", "O", "O", "O", "O", "O", "O", "O", "O", "O", "O", "O", "O", "O", "O", "O", "O", "O", "O", "O", "O", "O", "O", "O", "O", "O", "O", "O", "O", "O", "O", "O", "O", "Ti", "Ti", "Ti", "Ti", "Ti", "Ti", "Ti", "Ti", "Ti", "Ti", "Ti", "Sr", "Sr", "Sr", "Pb", "Pb", "Pb", "Sr", "Sr", "Pb", "Pb", "Pb", "O", "O", "O", "O", "O", "O", "O", "O", "O", "O", "O", "O", "O", "O", "O", "O", "O", "O", "O", "O", "O", "O", "O", "O", "O", "O", "O", "O", "O", "O", "O", "O", "O", "O", "O", "O", "O", "O", "O", "Al", "Al", "Al", "Lu", "Lu", "Lu", "Lu", "Lu", "Lu", "Lu", "Lu", "Lu", "Lu", "Y", "Y", "Y", "Y", "Y", "Y", "Y", "Y", "Y", "Y", "Y", "Y", "Y"], "cell": [[5.683, 0.0, 0.0], [0.0, 5.683, 0.0], [0.084688, -0.524452, 47.13384]], "positions": [[1.520846, 0.880804, 47.016484], [1.436158, 1.405257, 7.587771], [1.436158, 1.405257, 15.292898], [4.245815, 1.404155, 7.818403], [4.245815, 1.404155, 15.52353], [1.521874, 3.754392, 47.020564], [1.437185, 4.278845, 7.591851], [1.437185, 4.278845, 15.296978], [4.246842, 4.277743, 7.822483], [4.246842, 4.277743, 15.52761], [0.165984, 0.002769, 1.926282], [0.165984, 0.002769, 9.631409], [0.165984, 0.002769, 17.336536], [2.697687, 2.838636, 1.926282], [2.697687, 2.838636, 9.631409], [2.697687, 2.838636, 17.336536], [1.436158, 1.405257, 3.969919], [1.436158, 1.405257, 11.675046], [1.436158, 1.405257, 19.380173], [4.245815, 1.404155, 3.739288], [4.245815, 1.404155, 11.444415], [4.245815, 1.404155, 19.149542], [1.437185, 4.278845, 3.965839], [1.437185, 4.278845, 11.670966], [1.437185, 4.278845, 19.376093], [4.246842, 4.277743, 3.735208], [4.246842, 4.277743, 11.440335], [4.246842, 4.277743, 19.145462], [5.517016, -0.002769, 5.778845], [5.517016, -0.002769, 13.483972], [2.985313, 2.844364, 5.778845], [2.985313, 2.844364, 13.483972], [2.985313, 2.844364, 21.189099], [0.0, 0.0, 0.0], [5.683, 0.0, 7.705127], [5.683, 0.0, 15.410254], [2.8415, 2.8415, 7.705127], [2.8415, 2.8415, 15.410254], [5.683, 0.0, 3.852563], [5.683, 0.0, 11.55769], [5.683, 0.0, 19.262817], [2.8415, 2.8415, 3.852563], [2.8415, 2.8415, 11.55769], [2.8415, 2.8415, 19.262817], [2.821055, 0.000927, 1.926282], [2.821055, 0.000927, 9.631409], [2.821055, 0.000927, 17.336536], [5.624707, 2.842688, 1.926282], [5.624707, 2.842688, 9.631409], [5.624707, 2.842688, 17.336536], [2.861945, -0.000927, 5.778845], [2.861945, -0.000927, 13.483972], [0.058293, 2.840312, 5.778845], [0.058293, 2.840312, 13.483972], [0.058293, 2.840312, 21.189099], [1.020522, 1.615003, 22.723528], [1.04658, 1.453633, 30.706525], [1.072638, 1.292263, 38.689522], [4.086644, 0.992104, 23.656417], [4.112702, 0.830734, 31.639414], [4.13876, 0.669364, 39.622411], [4.080129, 1.032446, 0.471569], [1.609386, 4.610212, 22.713279], [1.635443, 4.448842, 30.696276], [1.661501, 4.287472, 38.679273], [4.675506, 3.987312, 23.646168], [4.701564, 3.825942, 31.629165], [4.727622, 3.664572, 39.612162], [4.668992, 4.027654, 0.46132], [0.741664, 0.253986, 25.034685], [0.767722, 0.092616, 33.017682], [0.79378, -0.068754, 41.000679], [2.066558, 3.148692, 25.172697], [2.092616, 2.987322, 33.155694], [2.118674, 2.825952, 41.138691], [1.075948, 1.661038, 27.817124], [1.102006, 1.499668, 35.800121], [1.128064, 1.338298, 43.783118], [3.909803, 0.932789, 26.528077], [3.935861, 0.771419, 34.511074], [3.961919, 0.610049, 42.494071], [1.812283, 4.508156, 27.824616], [1.838341, 4.346786, 35.807613], [1.864399, 4.185416, 43.79061], [4.646138, 3.779908, 26.53557], [4.672196, 3.618538, 34.518567], [4.698254, 3.457168, 42.501564], [4.954366, 5.34833, 21.335011], [4.980424, 5.18696, 29.318008], [5.006482, 5.02559, 37.301005], [5.032539, 4.86422, 45.284002], [3.65553, 2.292254, 29.179996], [3.681587, 2.130884, 37.162993], [3.707646, 1.969514, 45.14599], [5.689515, -0.040342, 23.184848], [5.715572, -0.201712, 31.167845], [5.74163, -0.363082, 39.150842], [2.848014, 2.801158, 23.184848], [2.874072, 2.639788, 31.167845], [2.90013, 2.478418, 39.150842], [2.8415, 2.8415, -0.0], [5.702544, -0.121027, 27.176347], [5.728602, -0.282397, 35.159344], [5.75466, -0.443767, 43.142341], [2.861043, 2.720473, 27.176347], [2.887101, 2.559103, 35.159344], [2.913159, 2.397733, 43.142341], [2.945621, 5.317594, 25.076933], [2.971679, 5.156224, 33.05993], [2.997737, 4.994854, 41.042927], [5.628256, 2.432285, 25.053419], [5.654314, 2.270915, 33.036416], [5.680372, 2.109545, 41.019413], [2.750407, 0.284722, 21.292764], [2.776465, 0.123352, 29.275761], [2.802524, -0.038018, 37.258758], [2.828582, -0.199388, 45.241755], [0.093831, 3.008661, 29.299274], [0.119889, 2.847291, 37.282271], [0.145947, 2.685921, 45.265268]]}, "structure_after_relaxing_A": {"symbols": ["O", "O", "O", "O", "O", "O", "O", "O", "O", "O", "O", "O", "O", "O", "O", "O", "O", "O", "O", "O", "O", "O", "O", "O", "O", "O", "O", "O", "O", "O", "O", "O", "O", "Ti", "Ti", "Ti", "Ti", "Ti", "Ti", "Ti", "Ti", "Ti", "Ti", "Ti", "Sr", "Sr", "Sr", "Pb", "Pb", "Pb", "Sr", "Sr", "Pb", "Pb", "Pb", "O", "O", "O", "O", "O", "O", "O", "O", "O", "O", "O", "O", "O", "O", "O", "O", "O", "O", "O", "O", "O", "O", "O", "O", "O", "O", "O", "O", "O", "O", "O", "O", "O", "O", "O", "O", "O", "O", "O", "Al", "Al", "Al", "Lu", "Lu", "Lu", "Lu", "Lu", "Lu", "Lu", "Lu", "Lu", "Lu", "Y", "Y", "Y", "Y", "Y", "Y", "Y", "Y", "Y", "Y", "Y", "Y", "Y"], "cell": [[5.683, 0.0, 0.0], [0.0, 5.683, 0.0], [0.084688, -0.524452, 47.13384]], "positions": [[1.16324, 1.047506, 46.629673], [1.436158, 1.405257, 7.587771], [1.436086, 1.319385, 15.293441], [4.245815, 1.404155, 7.818403], [4.255055, 1.353391, 15.53429], [1.698421, 4.048817, 46.618857], [1.437185, 4.278845, 7.591851], [1.423423, 4.184388, 15.283208], [4.246842, 4.277743, 7.822483], [4.195562, 4.229296, 15.560365], [0.23329, 0.015823, 1.897957], [0.165984, 0.002769, 9.631409], [0.21055, -0.155383, 17.350268], [2.550373, 2.888795, 2.033063], [2.697687, 2.838636, 9.631409], [2.613808, 2.787474, 17.36051], [1.402183, 1.356183, 4.035287], [1.436158, 1.405257, 11.675046], [1.316207, 1.361857, 19.535259], [4.183966, 1.386334, 3.767625], [4.245815, 1.404155, 11.444415], [4.115951, 1.200472, 19.071674], [1.369704, 4.296092, 4.027812], [1.437185, 4.278845, 11.670966], [1.677181, 4.391227, 19.59214], [4.205792, 4.260394, 3.761821], [4.246842, 4.277743, 11.440335], [4.344203, 4.125561, 19.07123], [5.485608, -0.004389, 5.800563], [5.517016, -0.002769, 13.483972], [2.902243, 2.851698, 5.800928], [2.985313, 2.844364, 13.483972], [3.199273, 2.546867, 21.075814], [-0.147842, 0.041408, -0.076327], [5.683, 0.0, 7.705127], [5.670922, 0.152658, 15.438053], [2.8415, 2.8415, 7.705127], [2.830639, 2.95096, 15.418814], [5.803312, 0.002604, 3.877249], [5.683, 0.0, 11.55769], [5.562308, 0.1569, 19.370623], [3.006778, 2.822657, 3.876346], [2.8415, 2.8415, 11.55769], [2.887437, 3.007807, 19.268478], [2.809208, -0.04087, 2.081385], [2.821055, 0.000927, 9.631409], [2.756016, 0.097297, 17.313316], [5.789611, 2.865558, 2.051375], [5.624707, 2.842688, 9.631409], [5.663642, 3.087586, 17.285013], [2.911513, -0.006362, 5.820184], [2.861945, -0.000927, 13.483972], [0.184031, 2.852761, 5.834434], [0.058293, 2.840312, 13.483972], [0.070793, 3.044794, 21.278691], [1.189208, 1.538341, 22.769103], [1.04658, 1.453633, 30.706525], [1.069651, 1.290491, 38.673149], [4.227324, 1.105472, 23.587141], [4.112702, 0.830734, 31.639414], [4.137337, 0.661611, 39.579613], [3.936957, 0.931113, 0.167774], [1.752843, 4.695679, 22.692655], [1.635443, 4.448842, 30.696276], [1.661833, 4.281029, 38.662355], [4.730749, 4.09495, 23.595678], [4.701564, 3.825942, 31.629165], [4.722332, 3.658959, 39.57999], [4.771022, 3.941843, 0.163281], [0.80705, 0.277353, 25.049203], [0.767722, 0.092616, 33.017682], [0.813579, -0.074647, 40.954051], [2.082304, 3.208438, 25.142751], [2.092616, 2.987322, 33.155694], [2.100525, 2.824125, 41.113728], [1.096797, 1.683604, 27.804953], [1.102006, 1.499668, 35.800121], [1.214037, 1.247453, 43.801181], [3.973474, 1.009435, 26.440459], [3.935861, 0.771419, 34.511074], [4.011278, 0.630627, 42.39934], [1.798284, 4.504165, 27.862168], [1.838341, 4.346786, 35.807613], [1.820045, 4.111383, 43.793408], [4.632246, 3.846282, 26.471273], [4.672196, 3.618538, 34.518567], [4.687736, 3.46433, 42.424192], [5.142479, 5.618652, 21.227459], [4.977892, 5.194804, 29.309621], [5.006482, 5.02559, 37.301005], [5.028041, 4.865823, 45.147357], [3.664507, 2.302179, 29.165699], [3.681587, 2.130884, 37.162993], [3.753416, 1.965449, 45.069054], [5.833047, -0.005571, 23.201035], [5.715572, -0.201712, 31.167845], [5.745686, -0.367503, 39.120745], [2.873118, 2.836619, 23.173006], [2.874072, 2.639788, 31.167845], [2.891421, 2.471962, 39.135438], [2.921041, 2.902588, -0.071356], [5.730253, -0.09543, 27.154842], [5.728602, -0.282397, 35.159344], [5.774869, -0.460906, 43.062342], [2.875224, 2.756288, 27.149858], [2.887101, 2.559103, 35.159344], [2.933019, 2.385755, 43.102148], [3.030269, 5.378575, 24.97839], [2.971679, 5.156224, 33.05993], [3.02283, 4.982113, 40.997663], [5.644901, 2.465064, 25.035704], [5.654314, 2.270915, 33.036416], [5.669045, 2.095761, 40.966124], [2.752852, 0.294053, 21.121745], [2.778932, 0.130993, 29.283936], [2.802524, -0.038018, 37.258758], [2.775667, -0.176403, 45.214696], [0.111613, 3.024603, 29.293603], [0.119889, 2.847291, 37.282271], [0.196146, 2.684207, 45.213794]]}}, "run_times": ["r²SCAN relaxation of a strained layer in the DFT code, 4 runs (20 atoms): 25 to 162 s each on 16 vCPUs (AMD EPYC, Intel Xeon).", "r²SCAN bands and permittivity of a strained layer in the DFT code, 2 runs (20 atoms): 80 to 160 s each on 16 vCPUs (AMD EPYC, Intel Xeon).", "r²SCAN, HSE06, dielectric-dependent hybrid and spin–orbit levels of a strained layer in the DFT code, 2 runs (20 atoms): 145 to 287 s each on 16 vCPUs (AMD EPYC, Intel Xeon).", "r²SCAN relaxation of the superlattice (120 atoms): 645 s on 16 vCPUs (Intel Xeon)."]}